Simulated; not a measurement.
{"formula": "Ti5Nb5Si6", "space_group": "Amm2", "property": "orbital make-up of the electronic states", "method": {"name": "r²SCAN, with Löwdin's projections of the states", "program": "our DFT code", "known_error": "In our tests on 61 crystals, our DFT code and VASP agreed within 0.05 eV on a centre and 1 point on a share nine times in ten, but another choice of orbitals often changes a share by 10 to 60% of itself, and typically moves a centre by 0.1 eV, or by 0.3 for an early metal's d and 0.7 for a metal's p."}, "notes": ["Our DFT code projects the states on free atoms' orbitals, made orthogonal by Löwdin's method, and our own script averages over energy, so counts and shares are approximate.", "A shell's centre is the mean energy of the middle 80% of its filled states, over all its element's atoms, and its marks are the means around their 10% and 90% points. Its count includes its share of the bonds, so a formally empty shell has one too.", "Energies are from the Fermi level, and states are counted down to −17 eV. A shell may have gaps between its marks, so its centre is a mean and needn't be a level. Weight in a distant band can pull a mark far out, and the centre too.", "Densities of states are of both spins, and are converged to about 5%, except beside narrow peaks and in dips. Those at the Fermi level are averaged over about 0.1 eV, so beside a steep edge they take in its tail.", "The rest of the states lies in shells that aren't named, such as most elements' outer s, or in no orbital, as between the atoms. Most metals' empty p shells aren't projected on, so their neighbours' counts and shares take in part of that weight."], "structure": {"cell": {"a": 5.102, "b": 13.191, "c": 7.395}, "sites": [["Ti", "2a", 0, 0, 0], ["Ti", "8f", 0.2487, 0.1663, 0.2682], ["Nb", "2b", 0.5, 0, 0.5448], ["Nb", "4d", 0, 0.1284, 0.6376], ["Nb", "4e", 0.5, 0.1244, 0.8911], ["Si", "2a", 0, 0, 0.366], ["Si", "2b", 0.5, 0, 0.1688], ["Si", "4d", 0, 0.1963, 0.9644], ["Si", "4e", 0.5, 0.2006, 0.5682]], "relaxed_in": "r²SCAN", "starting_structure": "a calculated one from the Alexandria database"}, "values": {"filled_shells": {"Ti 3d": {"electrons_per_atom": 3.0, "centre_eV": -1.78, "lower_mark_eV": -5.0, "upper_mark_eV": -0.3}, "Nb 4d": {"electrons_per_atom": 4.3, "centre_eV": -2.25, "lower_mark_eV": -5.6, "upper_mark_eV": -0.5}, "Si 3p": {"electrons_per_atom": 3.0, "centre_eV": -3.31, "lower_mark_eV": -5.7, "upper_mark_eV": -1.6}}, "states_at_the_fermi_level_per_eV_per_atom": 0.71, "mean_states_per_eV_per_atom_in_ranges_from_the_fermi_level": {"−1.5 to 0 eV": 0.68, "−0.3 to 0 eV": 0.74, "0 to 0.3 eV": 0.73, "0 to 1.5 eV": 0.65}, "shares_at_the_fermi_level_percent": {"Nb 4d": 44, "Ti 3d": 43, "Si 3p": 5, "the rest": 8}, "states_at_the_fermi_level_per_eV_per_atom_of_its_element": {"Ti 3d": 0.98, "Nb 4d": 1.0, "Si 3p": 0.091}}, "ground_state": {"method": "r²SCAN", "program": "our DFT code", "energy_above_hull_meV_per_atom": 70, "magnetic_order": "none"}, "notes_on_the_results": {"notes": ["Within 1.5 eV of the Fermi level the density of states, per eV and atom and averaged over about 0.1 eV, is highest (1.09) at the lower end of that range. Within 1.5 eV of the Fermi level it is lowest (0.42) at −1.05 eV."]}, "run_times": {"this_property": ["Our DFT code, r²SCAN single point with density of states (16 atoms, 252 k-points, 1,300-point k-mesh for the density of states): 72 s on 16 vCPUs (AMD EPYC)."]}}